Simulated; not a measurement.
{"formula": "LaAu", "space_group": "Pnma", "property": "relaxed structure and ground state", "method": {"name": "r²SCANh", "program": "dft", "in_general": "The crystal is relaxed with density functional theory in a plane-wave PAW code, using r²SCANh, a hybrid of r²SCAN with a tenth of exact exchange, with spin. DFT starts from a learned potential's guess (PET-MAD or PET-OMat) where that lies near the starting structure, and from the starting structure too where the guess goes far. A few collinear magnetic orders are tried wherever a moment survives, and the relaxation keeps the starting symmetry unless such an order lowers it. All this is at 0 K, for perfectly ordered crystals, without zero-point energy, spin–orbit coupling, a Hubbard U or long-range dispersion forces. Here r²SCAN relaxes each crystal first and searches its magnetic orders. r²SCANh then relaxes it again on a coarser k-mesh, and its energy is corrected to the usual mesh by the change that r²SCAN shows between the two. That leaves an error of about 2 meV per atom in an insulator, and up to 20 in a metal. Where both functionals give a crystal no moments and a gap of over 0.15 eV, and r²SCAN shows that the coarser mesh displaces its structure, that is corrected in the same way."}, "notes": ["r²SCANh began from r²SCAN's result, and ran on a coarser k-mesh. Its energy is corrected to the usual mesh by the change that r²SCAN shows between the two, which in a metal leaves it uncertain by 5 to 20 meV per atom."], "values": {"volume_Å3_per_atom": 27.67, "density_g_per_cm3": 10.08, "formation_energy_eV_per_atom": -0.906, "band_gap_eV": 0.0, "magnetic_order": "none"}, "structure": {"cell": {"a": 7.702, "b": 4.926, "c": 5.835}, "sites": [["La", "4c", 0.1875, 0.25, 0.1376], ["Au", "4c", 0.0381, 0.25, 0.645]], "relaxed_in": "r²SCANh", "starting_structure": "a calculated one from the Materials Project", "before_relaxation": {"space_group": "Pnma", "cell": {"a": 7.651, "b": 4.894, "c": 5.885}, "sites": [["La", "4c", 0.1878, 0.25, 0.147], ["Au", "4c", 0.0399, 0.25, 0.6513]]}}, "notes_on_the_results": {"notes": ["Relaxed LaAu: space group Pnma, 8 atoms in the primitive cell, 27.67 Å³ per atom, 10.08 g/cm³", "Neighbours: La has 7 Au at 3.10 to 3.27 Å and 4 La at 3.94 Å. Au has 2 Au at 3.04 Å and 7 La at 3.10 to 3.27 Å.", "Formation energy: −0.906 eV per atom, from double hcp La (space group P6_3/mmc) and fcc Au (space group Fm-3m).", "Magnetism: no moments. No lower state with moments came from a search in r²SCAN.", "r²SCAN had relaxed the crystal to 27.61 Å³ per atom.", "Band gap (r²SCANh): none, so it is a metal."]}, "run_times": {"this_calculation": ["r²SCAN single point, 12 runs (8 atoms): from 10 s (144 k-points, light settings) to 41 s (144 k-points, spin-polarised, light settings) on 4 vCPUs, summing to 4.2 min.", "r²SCAN single point, 2 runs (16 atoms, 105 k-points, spin-polarised, light settings): 18 to 22 s each on 16 vCPUs (AMD EPYC).", "r²SCAN relaxation (8 atoms, 180 k-points, 7 steps): 17 s on 16 vCPUs (AMD EPYC).", "r²SCANh relaxation (8 atoms, 64 k-points, 7 steps): 5.0 min on 16 vCPUs (AMD EPYC).", "Together these used 1.9 vCPU-hours."]}}